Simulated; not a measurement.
{"series": "the O 1s line of O that is bonded to two Zr and one Si at an interface, from that of the amorphous SiO₂ there, by the stack", "what_changes": "the stack, and the atom's own place and strain", "about": "These values are gathered from the members' own records, and the series may have further members that aren't given here. A pair of members is compared in the methods that have both. The methods disagree on it if two put it in opposite orders, each by more than any stated margin, and it's otherwise too close to tell if one is within that margin. Signs are counted likewise. A percentage is null where the mean size is within the margin. Agreement between methods doesn't show that they're right.", "quantities": [{"quantity": "its shift, in eV", "methods_and_checks": ["XPS binding energies by ΔSCF in VASP 6.6.1, with plane waves to 420 eV and PAW potentials, in the screened hybrid HSE06, the meta-GGA r²SCAN and the GGA PBEsol, each self-consistent. A binding energy is the total energy with one core electron taken from one atom, less the ground state's, with the atoms held. The valence electrons relax about the hole. The hole is spherical and has no spin, and the other core electrons are frozen, so there are no multiplets, spin–orbit splittings, satellites or widths. The structures were relaxed beforehand in our DFT code's HSE06. The runs have the one k-point (¼, ¼, ¼). The electron leaves the cell, and the hole's periodic images are removed by this study's own solution of Komsa and Pasquarello's model, with the layers' calculated optical permittivities. That leaves a lone hole at its nearest interface, with the thick layer on each side going on for ever, and with any layer of under 8.5 Å between them as it is. No layer has free carriers. Each binding energy is calculated as a difference from the same line in a gas, and put on an absolute scale by the measured O 1s at 539.9 eV in H₂O (as given in Huang, J. Chem. Theory Comput., 20, 7990, 2024). A shift uses no measured value. The valence edge of Si is its bulk's, at the layer's middle in the clean stack, in each functional's own bands, and a crystal's includes spin–orbit coupling. Its distance from this cell's last filled level is our DFT code's, with r²SCAN's for PBEsol. A measurement from the Fermi level is higher by that level's height over the edge. Against measurements, this study's HSE06 values (r²SCAN's at metals) were off on average by 0.32 eV (28.4%) in 55 shifts of atoms at interfaces or defects (with the right sign in 50 of the 51 of 0.3 eV or more), 0.33 eV (12.1%) in 16 shifts between layers (with the right sign in 16 of the 16 of 0.3 eV or more) and 0.42 eV (42% of a typical shift of 1 eV) in 38 lines counted from another element's or from a metal's Fermi level. Our marks are 25% with nine right signs in ten for each of the first two groups, and 0.5 eV for the third. By those, the first misses. Without GeO₂'s values, whose miss led us to change Ge's PAW file, the first group was 0.29 eV (26.6%) off, and the first misses. 49 more measured values have no calculated one. A measured peak's assignment to a bonding is itself often inferred, and some were measured on another shell, as Ga's and Ge's 3d. Of the shifts in the first two groups, O's 12 were 0.50 eV (32.1%) off. As a test of the frozen core, HSE06's shifts between gas molecules were set against all-electron ΔSCF in PySCF: O 1s was, on average over 15 shifts, 0.02 eV (1%) off. Each value is one atom's, in one small model, and atoms of one bonding differ by a few tenths of an eV in a glass. The core is frozen but for the hole."], "members": [{"member": "O186 in a stack of ZrO₂/SiO₂ on Si(001), 0.4 Å into the amorphous SiO₂ from interface 3", "HSE06": -0.49, "r²SCAN": -0.57, "PBEsol": -0.53}, {"member": "O235 in a stack of ZrO₂/SiO₂ on Si(001), 0.2 Å into the amorphous ZrO₂ from interface 3", "HSE06": -0.62, "r²SCAN": -0.7, "PBEsol": -0.67}], "agreement": {"margin": 0.1, "all methods": {"on_each_member's_sign": {"agree": 2, "disagree": 0}, "on_each_pair's_order": {"agree": 1, "disagree": 0}}, "r²SCAN against HSE06": {"on_each_member's_sign": {"agree": 2, "disagree": 0}, "on_each_pair's_order": {"agree": 1, "disagree": 0}, "mean_difference": -0.08, "mean_absolute_difference_as_percent_of_the_mean_size": 14.4, "mean_absolute_difference_in_changes_between_members_as_percent_of_their_mean_size": 0.0}, "PBEsol against HSE06": {"on_each_member's_sign": {"agree": 2, "disagree": 0}, "on_each_pair's_order": {"agree": 1, "disagree": 0}, "mean_difference": -0.045, "mean_absolute_difference_as_percent_of_the_mean_size": 8.1, "mean_absolute_difference_in_changes_between_members_as_percent_of_their_mean_size": 7.7}}}]}